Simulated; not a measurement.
{"formula": "Ni2NbAl", "space_group": "P6_3/mmc", "property": "magnetic ground state among collinear orders", "method": {"name": "r²SCAN", "program": "dft", "known_error": "On metals of V to Ni other than oxides and halides in our tests, it told rightly whether a magnet has a net moment or is an antiferromagnet in 82 of 96, made strong magnets' net moments 14% too large on average, and gave moments to 13 of 22 that have no magnetic order. Its competing phases and elements may have used any of our builds. Put on one zero, their energies agreed within 0.13 meV per atom in nine of ten, but about one magnetic run in fifty ended in another state."}, "notes": ["The moments are spins alone, and a site's is that within a sphere whose radius is about 0.4 of its atom's shortest bond.", "The polarisation is averaged over about 0.1 eV.", "This is the lowest state found from seven collinear starts."], "caution": "Some of these results are doubtful; see the notes after them.", "values": {"magnetic_order": "ferromagnetic", "kind_of_order_is_decided_in_this_method": false, "net_moment_μB_per_formula_unit": 0.15, "magnetisation_T": 0.032, "site_moments_μB": {"Ni": 0.06}, "spin_polarisation_at_fermi_level_percent": 45}, "structure": {"cell": {"a": 4.018, "c": 7.67}, "sites": [["Ni", "4f", "1/3", "2/3", 0.5855], ["Nb", "2c", "1/3", "2/3", 0.25], ["Al", "2a", 0, 0, 0]], "relaxed_in": "r²SCAN", "starting_structure": "a calculated one from the Alexandria database"}, "ground_state": {"method": "r²SCAN", "program": "dft", "energy_above_hull_meV_per_atom": 0}, "notes_on_the_results": {"notes": ["Its moments are too faint for the states to be ranked, so the kind of order isn't decided.", "DFT often gives a metal weak moments that the real one lacks, so this one's may not be real."]}}